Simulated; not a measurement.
{"formula": "NiF2", "space_group": "P4_2/mnm", "property": "sound speeds, the Debye temperature, and rough estimates of the thermal conductivity", "method": {"name": "Christoffel's equation for sound, starting from the crystal as relaxed in BLYP", "program": "dft", "run_in": "BLYP", "by_quantity": ["Debye temperature, longitudinal speed of sound, transverse speed of sound: BLYP, from the elastic constants"], "in_general": "The elastic constants, from strained cells in the ground state's own method, give the speeds and the Debye temperature. Cahill's model gives the conductivity of a glass, and Slack's formula a rough one for the crystal, with no scattering calculated and the anharmonicity guessed from Poisson's ratio. In our test on 51 measured crystals, with r²SCAN's elastic constants, Slack's was typically off by a factor of 2.6, either way. The ground state's own program gives the stresses. Our own scripts fit the elastic constants to them, and apply the published formulas."}, "values": {"longitudinal_sound_speed_of_a_polycrystal_in_km/s": 5.86, "shear_sound_speed_of_a_polycrystal_in_km/s": 2.99, "Debye_mean_of_the_sound_speeds_in_km/s": 3.29, "highest_sound_speed_in_any_direction_in_km/s": 6.49, "lowest_sound_speed_in_any_direction_in_km/s": 2.02, "acoustic_impedance_of_a_polycrystal_in_MRayl": 26.5, "Debye_temperature_from_the_elastic_constants_in_K": 430, "least_lattice_thermal_conductivity_at_300_K_by_Cahill's_model_in_W/(m_K)": 1.09, "lattice_thermal_conductivity_at_300_K_by_Slack's_formula_in_W/(m_K)": 4.8}, "structure": {"cell": {"a": 4.764, "c": 3.126}, "sites": [["Ni", "2a", 0, 0, 0], ["F", "4f", 0.3034, 0.3034, 0]], "relaxed_in": "BLYP", "starting_structure": "a measured one from the Crystallography Open Database"}, "notes_on_the_results": {"notes": ["Sound, from the elastic constants by the DFT code's BLYP: in a polycrystal 5.86 km/s lengthwise and 2.99 in shear, from a bulk modulus of 102 GPa, a shear modulus of 40.6 GPa and a density of 4.53 g/cm³. Its acoustic impedance is 26.5 MRayl.", "The three waves' speeds in km/s are 5.27, 4.23 and 2.93 along a; 6.49, 2.93 and 2.93 along c. Over all directions they range from 2.02 to 6.49.", "Debye temperature: 430 K, from a mean speed of 3.29 km/s, which is over the single crystal's directions and weights the slowest waves most.", "Cahill's model gives 1.09 W/(m K) at 300 K for the conductivity that its lattice would have as a glass, which is roughly the least that it could have.", "Slack's formula gives 4.8 W/(m K) at 300 K, for 6 atoms in the primitive cell and a Grüneisen parameter of 1.93, which is only guessed from Poisson's ratio, 0.32. No scattering of phonons was calculated."]}, "run_times": {"this_calculation": ["BLYP relaxation in a fixed cell for the elastic constants, 2 runs (6 atoms, 250 k-points, spin-polarised): 9 s (3 steps) and 15 s (4 steps) on 16 vCPUs (AMD EPYC).", "BLYP relaxation in a fixed cell for the elastic constants, 3 runs (6 atoms, 250 k-points, spin-polarised): from 5 s (1 step) to 25 s (3 steps) on 4 vCPUs (AMD EPYC), summing to 41 s.", "Together these used 9.1 vCPU-minutes."]}}